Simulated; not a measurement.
{"formula": "Ca3Nb4O12F2", "space_group": "R-3m", "property": "relaxed structure and formation energy", "method": {"name": "r²SCAN", "program": "dft", "known_error": "On oxides and halides in our tests, it missed measured formation enthalpies by 0.07 eV per atom and volumes by 1% on average. Its competing phases and elements may have used any of our builds. Put on one zero, their energies agreed within 0.13 meV per atom in nine of ten, but about one magnetic run in fifty ended in another state."}, "notes": ["A learned potential took the relaxation's first steps, and DFT finished it. No distortion of lower symmetry was looked for, except any that an order of spins or orbitals brings, so the crystal may be unstable against one.", "The hull is built from a list of measured and predicted phases of these elements, in the same method. Most of those were relaxed by a learned potential and then loosely by DFT, which in a few left the potential's cell as it was.", "In our tests the cohesive energies of 22 transition metals missed by 0.4 eV per atom on average, and a compound carries its elements' errors in proportion.", "A label such as Nb1 counts that element's sites, in the structure's order.", "The formation energy is relative to fcc Ca, bcc Nb, O₂ molecules and F₂ molecules.", "The relaxed crystal is itself among the listed phases, one from the Materials Project.", "In a wide-gap oxide of Ti, V, Nb, Ta, Mo or W, the gap in r²SCAN is typically 0 to 15% below the measured edge of absorption, by our tests."], "values": {"formation_energy_eV_per_atom": -3.248, "energy_above_hull_meV_per_atom": 39, "cohesive_energy_eV_per_atom": 6.48, "band_gap_eV": 3.2, "gap_is_direct": false, "least_direct_gap_eV": 3.49, "density_g_per_cm3": 4.23, "volume_Å3_per_atom": 13.5, "magnetic_order": "none", "dimensions_of_bonding": 3, "is_polar": false, "nearest_neighbours_Å": {"Nb–O": 1.97, "Ca–F": 2.2}, "neighbours": {"Ca": "2 F at 2.20 Å (180° apart) and 6 O (2 at 2.59 and 4 at 2.62 Å)", "Nb1": "6 O at 1.97 Å [NbO₆ octahedron, angles 85 to 95°]", "Nb2": "6 O (4 at 1.98 and 2 at 1.99 Å) [NbO₆ octahedron, angles 87 to 93°]", "O1": "2 Nb at 1.98 Å (140° apart) and 1 Ca at 2.59 Å", "O2": "2 Nb at 1.97 and 1.99 Å (135° apart) and 2 Ca at 2.62 Å", "F": "3 Ca at 2.20 Å"}, "shortest_distances_of_other_pairs_Å": {"Ca–Nb": 3.66, "Nb–Nb": 3.66, "Ca–Ca": 3.71}, "lowest_mixture_of_other_formulas": [{"formula": "CaNb2O6", "space_group": "Pbcn", "share_of_atoms": 0.857, "formation_energy_eV_per_atom": -3.127, "structure_is_from": "the Materials Project"}, {"formula": "CaF2", "space_group": "Fm-3m", "share_of_atoms": 0.143, "formation_energy_eV_per_atom": -4.245, "structure_is_from": "the Materials Project"}], "energy_above_that_mixture_meV_per_atom": 39}, "measured": ["Measured on Ca3Nb4O12F2 (P4332): volume 13.59 Å³/atom (diffraction)."], "structure": {"cell": {"a": 7.425, "c": 17.81}, "sites": [["Ca", "9d", 0.5, 0, 0.5], ["Nb", "3b", 0, 0, 0.5], ["Nb", "9e", 0.5, 0, 0], ["O", "18h", 0.1234, 0.8766, 0.6913], ["O", "18h", 0.1304, 0.8696, 0.4417], ["F", "6c", 0, 0, 0.1379]], "relaxed_in": "r²SCAN", "before_relaxation": {"source": "a calculated one from the Materials Project", "space_group": "R-3m", "cell": {"a": 7.539, "c": 18.099}, "sites": [["Ca", "9d", 0.5, 0, 0.5], ["Nb", "3b", 0, 0, 0.5], ["Nb", "9e", 0.5, 0, 0], ["O", "18h", 0.1236, 0.8764, 0.6913], ["O", "18h", 0.1302, 0.8698, 0.4415], ["F", "6c", 0, 0, 0.1407]]}}, "notes_on_the_results": {"notes": ["Through its 6 O and 2 F, Ca shares edges with 4 Ca and 6 Nb. Through its 6 O, Nb1 shares edges with 6 Ca, and corners with 6 Nb (Nb–O–Nb 135°). Through its 6 O, Nb2 shares edges with 4 Ca, and corners with 6 Nb (Nb–O–Nb 135 to 140°).", "Another structure of this formula, in space group P4_332, lies 17 meV per atom below the crystal. That structure has a formation energy of −3.265 eV per atom and 13.5 Å³ per atom, and is listed with 84 atoms in its primitive cell. On its own mesh of k-points, that structure's gap is 3.6 eV in r²SCAN. The Materials Project or the COD lists a sample in that space group.", "No moments survive from a start with parallel spins.", "The band gap is indirect, from a point near k = (0.34, 0.34, 0) to Γ. The least direct gap lies at the zone-boundary point k = (0.5, 0, 0.5). Here k is in the reciprocal axes of the conventional cell."]}, "run_times": {"relaxation_and_ground_state": ["The learned potential PET-MAD, first guess at the structure, which DFT may not use (21 atoms): 15 s on 4 vCPUs (AMD EPYC).", "r²SCAN single point, 2 runs (21 atoms): 16 s (5×5×5 k-mesh) and 18 s (50 k-points, spin-polarised) on 4 vCPUs (AMD EPYC).", "r²SCAN relaxation (21 atoms, 50 k-points, 4 steps): 6 s on 16 vCPUs (AMD EPYC).", "r²SCAN single point with band energies (21 atoms, 50 k-points, bands at 33 k-points): 10 s on 16 vCPUs (AMD EPYC).", "r²SCAN single point with band energies (21 atoms, 50 k-points, bands at 17 k-points): 14 s on 4 vCPUs (AMD EPYC).", "Together these used 8.5 vCPU-minutes."]}}